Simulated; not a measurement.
{"material": "rutile TiO₂ with 1 Ca for Ti and 1 O vacancy in 16 formula units, in the lowest arrangement found, stress-free", "wanted": "its permittivity, soft modes and gap, as a capacitor's dielectric", "series": ["rutile TiO₂ with 1 M for Ti and 1 O vacancy in 16 formula units, in the lowest arrangement found, stress-free: M changes", "rutile TiO₂ with n times 1 Ca for Ti and 1 O vacancy, in the lowest arrangement found, stress-free: the share changes", "rutile TiO₂ with 1 Ca for Ti in 16 formula units, made neutral, in the lowest arrangement found, stress-free: what makes it neutral changes"], "method": "Plane-wave PAW DFT in VASP 6.6.1 (a patched build, r10 and r13), at 0 K and without spin, in a neutral periodic cell, Ti₁₅CaO₃₁. It has a cutoff of 600 eV, mostly the GW potentials, a correction for Pulay stress, and 8 k-points, moved a quarter of a step off Γ. The learned potential PET-MAD relaxed all 8 distinct arrangements of the added and missing atoms. It then searched for distortions from 178 shaken starts, and PBEsol relaxed its lowest 6 minima and went on from the lowest. The arrangements had two searches, of which the second and longer favoured symmetric ones, and replaced the first only if PBEsol put it 3 meV per formula unit lower. Each functional relaxed the atoms and the lattice itself, and went on downhill wherever a vibration at Γ was unstable, alone or with a strain, whose stiffness was taken from the learned potential. So only distortions with this cell's period were tried. PBEsol had put another form of the rutile cell, with 1.0% less volume, within 1 meV per formula unit of its own, so r²SCAN+rVV10 and the LDA then relaxed it too. Since the functionals then had different forms of the rutile cell, PBEsol relaxed another functional's form too. That gave no minimum of this phase over 0.5 meV per formula unit below the one that each functional already had, which may be such a form itself. Each functional's values are for the lowest minimum of this phase that it reached, to within 0.5 meV per formula unit, and any force constants that it takes from PBEsol are for PBEsol's own relaxation of that form or of its start. Force constants are by central differences: along all 138 directions in PBEsol, and along the soft and polar ones (25 in r²SCAN+rVV10 and 30 in the LDA) in the others, with PBEsol's between the rest. Optical permittivities and Born charges are by perturbation theory, which VASP doesn't have for meta-GGAs. So each permittivity that is labelled r²SCAN+rVV10 has that functional's structure and forces, but PBEsol's optical part and Born charges on that structure. For fields of 1 MV/cm, the atoms are relaxed at fixed strain under the field's forces on their zero-field Born charges, with the symmetry that the field leaves. Gaps are on a finer mesh through Γ. A hybrid's is for the r²SCAN+rVV10 structure, as PBEsol's gap there plus the hybrid's change from it on a coarse mesh. The dielectric-dependent hybrid is PBE0 with its share of exact exchange set to 1 over PBEsol's mean optical permittivity there.", "definitions": "Permittivities are relative and at fixed strain, for one domain with classical ions at 0 K, and have no part from moving walls, hopping defects or carriers. a, b and c are the conventional axes of the ideal rutile structure, as this cell deforms them. Where it shears them, values along a, b and c are along the three perpendicular directions that lie nearest to them. A mean is a third of the trace. A numerical range is for every force constant being 0.1 eV/Å² stiffer or softer, and a permittivity is given as over a value where a direction that carries a dipole is too flat to resolve. The permittivity between two fields is the change in electric displacement over the change in field, each applied to the relaxed cell. An axis's soft mode is the lowest transverse vibration that gives at least a tenth of the ions' permittivity along it, or else the one that gives most. Where several give about a tenth, a slight change in the forces can change which that is. A negative frequency is an imaginary one. A polar distortion is one that allows a polarisation which the ions on their ideal sites wouldn't, and may be only a dopant's off-centring. Shifts are from the nearest ideal sites, less the anions' mean shift. Their polarisation has no part from the electrons, and includes that of the atoms that move around a dopant or vacancy, which isn't ferroelectricity. Space groups hold within 0.012 Å, and coordinations are Hoppe's effective ones. A cell's framework is the bonds of the cations on Ti's sites, up to 1.3 times each one's mean length. The cell counts as its phase while it keeps most of the ideal framework's bonds, gains few others, and keeps roughly its shape, so it may be tilted, distorted, or rebuilt around a dopant.", "known_errors": ["Against measurements, where the first method is judged by marks that were set beforehand. In these checks alone, a cell with any polar distortion counts as having a 1/ε of 0, since none of the measured crystals is ferroelectric.", "1/ε of rutile, anatase, SnO₂ and GeO₂ at room temperature, in r²SCAN+rVV10, PBEsol and the LDA: 7 values are off by a mean 27%, 31% and 21%, or with signs −23%, −31% and −19% (mark 20%). That misses.", "1/ε of rutile, titanates and BaZrO₃ under 50 K, in r²SCAN+rVV10, PBEsol and the LDA: 6 values are off by a mean 32%, 49% and 31%, or with signs −27%, −49% and −2.7% (mark 20%). That misses.", "1/ε between undoped oxides or their axes, in r²SCAN+rVV10, PBEsol and the LDA: 20 changes are off by 23%, 24% and 26% of their mean size (mark 50%); the sign is right in 20, 20 and 20 of 20 (mark 80%). That passes. Scored again afterwards, with each polar cell's own permittivity: 20 changes are off by 24%, 26% and 26% of their mean size; the sign is right in 20, 19 and 20 of 20.", "1/ε with doping or alloying, in rutile, perovskites and MgO, where Al in rutile has only a sign, in r²SCAN+rVV10, PBEsol and the LDA: 7 changes are off by 132%, 122% and 136% of their mean size (mark 50%); the sign is right in 8, 5 and 7 of 10 (mark 80%). That misses. Scored again afterwards, with each polar cell's own permittivity: 7 changes are off by 62%, 72% and 63% of their mean size; the sign is right in 8, 6 and 7 of 10.", "SrTiO₃'s permittivity between ±1 MV/cm at room temperature, from a fit that is probably extrapolated, and which of two directions in rutile a field lowers more, in r²SCAN+rVV10, PBEsol and the LDA: 1 value is off by 39%, 54% and 17%, or with signs 39%, 54% and 17% (mark 30%); the sign is right in 1, 1 and 1 of 1 (mark 100%). That misses.", "Undoped oxides' soft modes at room temperature, in r²SCAN+rVV10, PBEsol and the LDA: 11 values are off by a mean 17%, 27% and 15%, or with signs −14%, −27% and −9% (mark 15%). That misses.", "Undoped oxides' lattice constants at room temperature, in r²SCAN+rVV10, PBEsol and the LDA: 12 values are off by a mean 0.2%, 0.3% and 1.2%, or with signs −0.2%, −0.3% and −1.2% (mark 0.5%). That passes.", "Undoped oxides' optical permittivity, which for the first method is PBEsol's on its structure, in r²SCAN+rVV10, PBEsol and the LDA: 7 values are off by a mean 15%, 16% and 15%, or with signs 15%, 16% and 15% (mark 10%). That misses.", "Undoped oxides' gaps, mostly optical ones, in HSE06, the dielectric-dependent hybrid, r²SCAN+rVV10, PBEsol and the LDA: 18 values are off by a mean 8%, 6%, 29%, 42% and 40%, or with signs −2.6%, 3.0%, −29%, −42% and −40% (mark 10%); 11 changes are off by 38%, 20%, 38%, 48% and 43% of their mean size (mark 50%); the sign is right in 10, 11, 10, 9 and 10 of 11 (mark 80%). That passes.", "Undoped rutile TiO₂ is much too soft here. Its permittivity in r²SCAN+rVV10 is about 270 along a and 440 along c, against a measured 90 and 167 at room temperature, and 115 and 251 at 4 K (Samara and Peercy). So it probably turns polar too readily with strain or dopants. In PBEsol even the stress-free crystal distorts, by its vibration at (½, ½, ¼), which the real one doesn't.", "A ferroelectric cell's permittivity is that of one frozen domain. So a dopant or strain that makes it more polar can lower it here, and yet raise it at room temperature, by bringing the Curie point nearer. No such permittivity has a check against measurements.", "A finer k-mesh moved a soft mode's force constant by up to 0.1 eV/Å² in rutile, anatase and SrTiO₃, which is about 3% of a permittivity of 100, and 30% of one of 1,000. Equivalent axes can differ by as much. Four cases were repeated whole on finer meshes, which moved their gaps by under 1%.", "In the first 63 repeats in Quantum ESPRESSO, with other potentials, PBEsol's 1/ε differed by a median 3%. Soft crystals differed more: KTaO₃'s permittivity was about 330 here and 2,500 there, and BaO's 109 and 75.", "A doped cell is one arrangement, and not an average over them. So the arrangement, and the cell's shape, can decide the sign of a change, and of a trend with the share.", "The learned potential slightly favours polar forms. Of the first 135 cells that were searched again from another seed, two ended lower, by 1 and 4 meV per formula unit. "], "doubts": ["Some of these results are doubtful; see the notes after them."], "static_permittivity_along_a_b_c": {"r²SCAN+rVV10": [168, 168, 260], "PBEsol": [112, 112, 213], "LDA": [153, 153, 271]}, "mean_static_permittivity": {"r²SCAN+rVV10": 199, "PBEsol": 146, "LDA": 192}, "principal_static_permittivities": {"r²SCAN+rVV10": [105, 219, 273], "PBEsol": [28.5, 196, 213], "LDA": [141, 163, 273]}, "optical_permittivity_along_a_b_c": {"PBEsol on the r²SCAN+rVV10 structure": [6.59, 6.59, 7.85], "PBEsol": [6.4, 6.4, 7.58], "LDA": [6.68, 6.68, 7.94]}, "along each form's most polarisable axis (c in r²SCAN+rVV10 and the LDA, by r²SCAN+rVV10's values; c in PBEsol)": {"static_permittivity's_numerical_range": {"r²SCAN+rVV10": [237, 291], "PBEsol": [185, 256], "LDA": [247, 304]}, "permittivity_between_fields_of_±1_MV_per_cm": {"r²SCAN+rVV10": 225, "PBEsol": 177, "LDA": 202}, "polarisation_gained_in_each_field_uC_per_cm2": {"r²SCAN+rVV10": [25.01, 14.68], "PBEsol": [15.56, 15.56], "LDA": [20.7, 14.96]}, "energy_stored_in_each_field_J_per_cm3": {"r²SCAN+rVV10": [10.14, 6.4], "PBEsol": [7.2, 7.2], "LDA": [8.73, 6.56]}}, "soft_mode_along_a_b_c_per_cm": {"r²SCAN+rVV10": [50, 50, 64], "PBEsol": [79, 79, 53], "LDA": [58, 58, 65]}, "its_share_of_the_ions'_permittivity": {"r²SCAN+rVV10": [0.32, 0.32, 0.36], "PBEsol": [0.34, 0.34, 0.62], "LDA": [0.19, 0.19, 0.47]}, "the_cell's_lowest_and_highest_optical_vibration_per_cm": {"PBEsol": [53, 835]}, "gap_eV": {"r²SCAN+rVV10": 2.36, "PBEsol": 2.04, "LDA": 1.96, "HSE06": 3.56, "dielectric-dependent hybrid": 3.3}, "dielectric-dependent_hybrid's_share_of_exact_exchange": 0.143, "space_group": {"r²SCAN+rVV10": "Cm, whose arrangement is itself polar", "PBEsol": "Fmm2, whose arrangement is itself polar", "LDA": "Cm, whose arrangement is itself polar"}, "a_b_c_A": {"r²SCAN+rVV10": [4.616, 4.616, 2.971], "PBEsol": [4.624, 4.624, 2.998], "LDA": [4.578, 4.578, 2.94]}, "angles_deg": {"r²SCAN+rVV10": [90.3, 90.3, 89.4], "PBEsol": [90.0, 90.0, 91.9], "LDA": [90.3, 90.3, 89.5]}, "volume_per_formula_unit_A3": {"r²SCAN+rVV10": 31.65, "PBEsol": 32.03, "LDA": 30.81}, "mean_polar_shift_of_Ti_along_a_b_c_A": {"r²SCAN+rVV10": [-0.005, -0.005, -0.044], "PBEsol": [-0.05, 0.05, 0.0], "LDA": [-0.012, -0.012, -0.037]}, "polarisation_of_the_ions'_shifts_by_formal_charges_uC_per_cm2": {"r²SCAN+rVV10": 10.1, "PBEsol": 14.1, "LDA": 9.8}, "what_explains_them_in_r²SCAN+rVV10": {"by_element": {"Ti": {"mean_bond_A": 1.942, "shortest_bond_A": 1.748, "coordination": 5.6, "largest_shift_A": 0.39, "mean_PBEsol_born_charge_along_a_b_c_e": [5.74, 5.74, 7.09]}, "Ca": {"mean_bond_A": 2.201, "shortest_bond_A": 2.16, "coordination": 4.7, "largest_shift_A": 0.37, "mean_PBEsol_born_charge_along_a_b_c_e": [3.02, 3.02, 2.73]}, "O": {"largest_shift_A": 0.23, "mean_PBEsol_born_charge_along_a_b_c_e": [-2.87, -2.87, -3.52]}}, "framework's_bonds": {"ideal": 93, "lost": 0, "new": 0}, "cations_on_the_sites_beside_each_anion_vacancy": ["Ca Ti Ti"], "valence_edge": {"over_the_mean_potential_at_the_oxygen_cores_eV": 122.71, "elements'_shares": {"O": 0.97}}, "conduction_edge": {"over_the_mean_potential_at_the_oxygen_cores_eV": 125.07, "elements'_shares": {"Ti": 0.95, "O": 0.05}}}, "changes": {"from": "rutile TiO₂, stress-free", "1000 over the mean static permittivity": {"r²SCAN+rVV10": 1.9, "PBEsol": 4.8, "LDA": 1.1, "methods_agree_on_the_sign": "yes"}, "the permittivity between fields of ±1 MV/cm along the most polarisable axis": {"r²SCAN+rVV10": -79.0, "PBEsol": -238.0, "LDA": -70.0, "methods_agree_on_the_sign": "yes"}, "the gap, in eV": {"r²SCAN+rVV10": 0.15, "PBEsol": 0.17, "LDA": 0.12, "HSE06": 0.16, "dielectric-dependent hybrid": 0.3, "methods_agree_on_the_sign": "yes"}}, "r²SCAN+rVV10_structure": {"cell_A": [[4.623, 4.623, 5.917], [4.656, 4.656, -5.968], [-4.576, 4.609, -5.943]], "fractional_positions": {"Ti": "0.1189 0.3818 0.0000; 0.9919 0.9874 0.0000; 0.3470 0.1086 0.0000; 0.1267 0.8829 0.4980; 0.0084 0.5018 0.5051; 0.3756 0.6322 0.4983; 0.2556 0.2543 0.5040; 0.6287 0.3809 0.5020; 0.5034 0.0068 0.4949; 0.8773 0.1305 0.5017; 0.2477 0.7396 0.0000; 0.6251 0.9184 0.0000; 0.4764 0.4731 0.0000; 0.7600 0.2536 0.0000; 0.7516 0.7583 0.4960", "Ca": "0.8369 0.6152 0.0000", "O": "0.1019 0.0930 0.5044; 0.2264 0.2710 0.7046; 0.4836 0.0114 0.7071; 0.0418 0.4573 0.3294; 0.1124 0.5911 0.0000; 0.2797 0.2241 0.3077; 0.1425 0.1500 0.0000; 0.3445 0.3358 0.0000; 0.5902 0.1155 0.0000; 0.0294 0.9680 0.8058; 0.2906 0.7190 0.8074; 0.1587 0.6478 0.5059; 0.3433 0.8514 0.4901; 0.5385 0.4895 0.8094; 0.2236 0.7738 0.1942; 0.4070 0.3998 0.5063; 0.5975 0.5974 0.4956; 0.7726 0.2216 0.8030; 0.4833 0.5264 0.1926; 0.6529 0.1537 0.4941; 0.8532 0.3415 0.5099; 0.7290 0.2989 0.1906; 0.9696 0.0246 0.1970; 0.7124 0.7866 0.6706; 0.9720 0.5318 0.6923; 0.5218 0.9756 0.2954; 0.4078 0.9007 0.0000; 0.7765 0.7185 0.2929; 0.8385 0.8634 0.0000; 0.9143 0.3769 0.0000; 0.9007 0.9062 0.4937"}}, "notes_on_the_results": {"doubts": ["The rutile cell ends in another form in PBEsol than in r²SCAN+rVV10 and the LDA, so their values are for different structures, in which some distances differ by about 1.2 Å or more, even at one volume.", "The functionals end in different space groups, which adds to their differences.", "In r²SCAN+rVV10, PBEsol and the LDA the cell is polar, so its permittivity may be a frozen ferroelectric's, and far from that at room temperature."]}, "run_times": ["a search with the learned potential PET-MAD, 4 runs (47 atoms): 205 to 263 s each on 16 vCPUs (AMD EPYC).", "a search with the learned potential PET-MAD, 4 runs (47 atoms): 363 to 573 s each on 32 vCPUs (AMD EPYC, Intel Xeon).", "PBEsol relaxation in VASP, 20 runs (47 atoms): 182 to 1,280 s each on 32 vCPUs (AMD EPYC, Intel Xeon).", "PBEsol forces on displaced atoms in VASP, 31 runs (47 atoms): 979 to 3,254 s each on 32 vCPUs (AMD EPYC, Intel Xeon).", "r²SCAN+rVV10 relaxation in VASP, 11 runs (47 atoms): 503 to 2,017 s each on 32 vCPUs (AMD EPYC, Intel Xeon).", "PBEsol permittivity and Born charges by perturbation theory in VASP, 4 runs (47 atoms): 2,525 to 4,474 s each on 32 vCPUs (AMD EPYC).", "r²SCAN+rVV10 forces on displaced atoms in VASP, 20 runs (47 atoms): 869 to 2,729 s each on 32 vCPUs (AMD EPYC, Intel Xeon).", "LDA relaxation in VASP, 7 runs (47 atoms): 212 to 1,261 s each on 32 vCPUs (AMD EPYC, Intel Xeon).", "LDA forces on displaced atoms in VASP, 10 runs (47 atoms): 194 to 3,001 s each on 32 vCPUs (AMD EPYC, Intel Xeon).", "r²SCAN+rVV10 relaxation under constant forces in VASP, 5 runs (47 atoms): 1,859 to 3,382 s each on 32 vCPUs (AMD EPYC).", "r²SCAN+rVV10 levels on a fine mesh in VASP (47 atoms): 1,361 s on 32 vCPUs (AMD EPYC).", "PBEsol relaxation under constant forces in VASP, 2 runs (47 atoms): 305 to 1,208 s each on 32 vCPUs (AMD EPYC).", "PBEsol levels on a fine mesh in VASP, 6 runs (47 atoms): 526 to 1,099 s each on 32 vCPUs (AMD EPYC, Intel Xeon).", "LDA permittivity and Born charges by perturbation theory in VASP (47 atoms): 3,622 s on 32 vCPUs (Intel Xeon).", "LDA relaxation under constant forces in VASP, 2 runs (47 atoms): 662 to 881 s each on 32 vCPUs (AMD EPYC, Intel Xeon).", "LDA levels on a fine mesh in VASP (47 atoms): 819 s on 32 vCPUs (AMD EPYC).", "HSE06 single point in VASP, 5 runs (47 atoms): 1,222 to 1,853 s each on 32 vCPUs (AMD EPYC, Intel Xeon).", "dielectric-dependent hybrid single point in VASP (47 atoms): 1,653 s on 32 vCPUs (Intel Xeon)."]}